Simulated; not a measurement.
{"formula": "NbCoAl", "space_group": "P-62m", "property": "a calculation that gave no result", "of": {"calculation": "magnetocrystalline anisotropy", "settings": {"functional": "r2SCAN", "self-consistent": false}}, "method": {"name": "magnetocrystalline anisotropy, for the crystal as relaxed in r²SCAN", "program": "dft"}, "notes": ["The remaining notes are on the crystal's structure and ground state.", "r²SCAN puts the magnetic metals Cr, Fe and Co too low in energy beside many of their compounds, so one that has been made can seem unstable, most of all where that element is among its competing phases.", "r²SCAN can give a metal moments that are too large, or that the real one lacks, and can choose the wrong order."], "structure": {"cell": {"a": 6.948, "c": 3.078}, "sites": [["Nb", "3f", 0.3924, 0, 0], ["Co", "1a", 0, 0, 0], ["Co", "2d", "1/3", "2/3", 0.5], ["Al", "3g", 0.733, 0, 0.5]], "relaxed_in": "r²SCAN", "starting_structure": "a calculated one from the Alexandria database"}, "ground_state": {"method": "r²SCAN", "program": "dft", "energy_above_hull_meV_per_atom": 106, "magnetic_order": "ferromagnetic"}, "notes_on_the_results": {"notes": ["The anisotropy is not settled, since the spins' response to spin–orbit coupling comes out unstable. An unstable response may be the method's fault, or the calculated collinear order may be no minimum."]}, "run_times": {"this_calculation": ["r²SCAN single point with force-theorem magnetic anisotropy, stopped by an error, 3 runs (9 atoms, 324 k-points, spin-polarised): 21 to 85 s each on 16 vCPUs, summing to 2.8 min."]}}